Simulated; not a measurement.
{"formula": "Cs2MnV2O6Br2", "space_group": "Cmm2", "property": "surface energy and band edges", "of": {"face": "(0 4 1)", "terminations": ["O, with V at 1.58 Å beneath it as cut", "O2Br, with V at 0.90 Å beneath it as cut"]}, "method": {"name": "r²SCAN+U (U = 1.7 eV on Mn and 1 eV on V) on a slab", "program": "dft"}, "notes": ["The cut isn't flat, but goes round some atoms.", "The cut breaks 8.5 Cs–O (3.19 to 3.66 Å), 4.9 Cs–Br (3.62 to 3.85 Å), 2.4 Mn–O (2.03 Å) and 1.2 Mn–Br (3.09 Å) bonds per nm², for the two new faces together.", "The slab's two sides differ, so its energy and stress are their means, and any pair of numbers is in the order of the terminations.", "With a U, the d or f electrons at a face may have several states, and no other was sought.", "The slab is bare and stoichiometric. A learned potential (PET-OMat) chose its cut.", "The remaining notes are on the crystal's structure and ground state.", "In our tests on oxides of divalent Mn or Ni, the gap in r²SCAN with a U was mostly too narrow, by up to 1.8 eV.", "r²SCAN+U can choose the wrong magnetic order, or give one to a crystal that really has none."], "caution": "Some of these results are doubtful; see the notes after them.", "values": {"mean_surface_energy_J_per_m2": null, "ionisation_energy_eV": null, "electron_affinity_eV": null}, "structure": {"cell": {"a": 5.671, "b": 17.862, "c": 5.724}, "sites": [["Cs", "4e", 0, 0.3656, 0], ["Mn", "2a", 0, 0, 0.467], ["V", "4e", 0, 0.1999, 0.4943], ["O", "4c", 0.25, 0.25, 0.3833], ["O", "4e", 0, 0.1117, 0.3972], ["O", "4e", 0, 0.2018, 0.7769], ["Br", "2a", 0, 0, 0.9275], ["Br", "2b", 0, 0.5, 0.4745]], "relaxed_in": "r²SCAN+U (U = 1.7 eV on Mn and 1 eV on V)", "starting_structure": "a calculated one from the Materials Project", "slab": {"atoms": 156, "thickness_A": 21.1, "surface_cell": {"a": 11.34, "b": 14.79, "gamma": 78.9}}}, "ground_state": {"method": "r²SCAN+U", "program": "dft", "energy_above_hull_meV_per_atom": 11, "magnetic_order": "antiferromagnetic"}, "notes_on_the_results": {"notes": ["Those differ slightly, which adds to the error of any difference between the runs, and can by itself fail a check.", "As cut, the slab has an electric field inside, from a polar cut or from charge that passes between its sides, and it wasn't relaxed. Another termination of this face needn't have one. Such a field tilts a slab's levels, and makes its energy depend on its thickness. So its figures are unreliable, and none is given as a value."], "on_the_method": {"known_error": "None applies, since it gives no value."}}, "run_times": {"this_property": ["The learned potential PET-OMat, first guess at the structure, which DFT may not use (26 atoms): 14 s on 4 vCPUs (Intel Xeon).", "The learned potential PET-OMat, screening and relaxations of candidate slabs, 8 runs: from 6 s (at most 96 atoms) to 6.6 min (at most 96 atoms, 8 faces) on 16 vCPUs, summing to 25 min.", "r²SCAN+U single point, 19 runs (spin-polarised): from 14 s (26 atoms, 30 k-points) to 10 min (156 atoms, 4 k-points, cell with vacuum) on 16 vCPUs, summing to 59 min.", "r²SCAN+U single point, 4 runs (spin-polarised, cell with vacuum): from 11 min (130 atoms, 25 k-points) to 30 min (156 atoms, 20 k-points) on 32 vCPUs (Intel Xeon), summing to 89 min.", "r²SCAN+U relaxation in a fixed cell, 3 runs (4 k-points, spin-polarised, cell with vacuum): from 2.6 min (52 atoms, 13 steps) to 4.5 min (52 atoms, 15 steps) on 16 vCPUs (Intel Xeon), summing to 11 min.", "r²SCAN+U single point with band energies (78 atoms, 9 k-points, bands at 20 k-points, spin-polarised, cell with vacuum): 3.7 min on 16 vCPUs (Intel Xeon).", "r²SCAN+U single point with band energies (26 atoms, 12 k-points, bands at 1 k-point, spin-polarised): 15 s on 4 vCPUs (AMD EPYC).", "HSE06 single point with band energies (26 atoms, 12 k-points, bands at 3 k-points, spin-polarised): 2.1 min on 16 vCPUs (Intel Xeon).", "HSE06 single point (52 atoms, 4 k-points, spin-polarised, cell with vacuum): 2.9 min on 16 vCPUs (Intel Xeon).", "r²SCAN+U single point, with its SCF unconverged (78 atoms, 6 k-points, spin-polarised, cell with vacuum): 20 min on 16 vCPUs (Intel Xeon).", "r²SCAN+U single point, 4 runs (78 atoms, spin-polarised, cell with vacuum): from 10 min (6 k-points) to 74 min (30 k-points) on 32 vCPUs (Intel Xeon), summing to 2.8 h.", "Together these used 171 vCPU-hours.", "These runs were for 9 cuts of its faces together."]}}